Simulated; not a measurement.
{"formula": "KFe2VCl8", "space_group": "P-1", "property": "refractive index and optical absorption", "method": {"name": "r²SCAN+U+rVV10 by independent particles, moved to HSE06's gap, without excitons, local fields, phonons or spin–orbit coupling", "program": "dft", "known_error": "We have no test on magnets, and in our tests on 54 other crystals with direct gaps over 1.2 eV, it missed the refractive index measured below the gap by 3% on average."}, "notes": ["In a magnet one shift for all transitions is crude, and those within an ion's own shell, which colour many such crystals, are missing.", "HSE06 can hold up moments and open a false gap in a compound that is really a metal, as many with one d electron or a mixed valence are.", "The onsets share the error of HSE06's gap. In our tests on 44 magnetic insulators of 3d metals, HSE06 missed the measured gap, mostly an edge of absorption, by 0.7 eV on average, and was usually too wide.", "The remaining notes are on the crystal's structure and ground state.", "The crystal's structure is within 0.1 Å of space group C2/m.", "In our tests on five chlorides and bromides, the gap in r²SCAN with a U was up to 1.5 eV too narrow.", "r²SCAN+U+rVV10 can choose the wrong magnetic order, or give one to a crystal that really has none.", "With a U, an order of the d orbitals can distort a crystal far more than it really does."], "caution": "Some of these results are doubtful; see the notes after them.", "structure": {"cell": {"a": 6.028, "b": 6.079, "c": 8.804, "alpha": 85.43, "beta": 85.04, "gamma": 69.63}, "sites": [["K", "1a", 0, 0, 0], ["Fe", "2i", 0.3665, 0.369, 0.2841], ["V", "1b", 0, 0, 0.5], ["Cl", "2i", 0.2143, 0.7296, 0.6967], ["Cl", "2i", 0.2378, 0.2347, 0.5184], ["Cl", "2i", 0.2655, 0.7851, 0.3034], ["Cl", "2i", 0.3164, 0.3106, 0.0454]], "relaxed_in": "r²SCAN+U+rVV10 (U = 2.5 eV on Fe and 1 eV on V)", "starting_structure": "a calculated one from the Alexandria database"}, "values": {"refractive_index_at_long_wavelengths": 1.84, "electronic_permittivity": 3.37, "refractive_index_at_589_nm": 1.88, "refractive_index_at_589_nm_by_polarisation": {"at 39° from a": 1.84, "at 36° from c": 1.87, "at 36° from b": 1.94}, "birefringence_at_long_wavelengths": 0.064, "birefringence_at_589_nm": 0.102, "abbe_number": null, "onset_of_direct_absorption_at_1_per_μm_eV": 1.93, "onset_above_band_gap_eV": 0.01, "onset_of_direct_absorption_at_10_per_μm_eV": 4.54, "direct_absorption_at_589_nm_per_μm": 2.8, "efficiency_of_an_ideal_solar_cell_0.5_μm_thick_by_direct_absorption_percent": 14.1}, "ground_state": {"method": "r²SCAN+U+rVV10", "program": "dft", "energy_above_hull_meV_per_atom": 82, "magnetic_order": "antiferromagnetic", "kind_of_order_is_decided_in_this_method": false}, "notes_on_the_results": {"notes": ["Every transition is moved up by 0.87 eV, which makes the least direct gap 1.93 eV, as in HSE06. That is also its band gap, to within 0.02 eV.", "The transition across r²SCAN+U+rVV10's least direct gap is weak: its Kane energy 2|p|²/m is 0.03 eV, as a mean over polarisations. No transition at that point up to 3.0 eV higher has a mean Kane energy of 1 eV.", "Some polarisation reaches 1 per μm at 1.93 eV, but from 2.24 to 2.46 eV none does, and only at 3.38 eV do they all. The first polarisation lies at 45° from b and the last at 45° from c, 76° apart. In between, the strongest absorption falls back to 0.00 per μm, at 2.34 eV.", "Up to 9 eV, the mean ε₂, smoothed by 0.1 eV, has peaks of 0.66 at 3.5 eV, 2.3 at 5.9 eV and 2.2 at 7.2 eV.", "Light of 589 nm lies above the direct gap, so the index there is the real part of a complex one, which we haven't tested and which can change fast with the wavelength. The mean index doesn't rise from 656 nm to 486, where it is 2.04 and 1.90, so it has no Abbe number.", "Sunlight (AM1.5G) offers 16.4 mA/cm² above the band gap of 1.92 eV, of which a film 500 nm thick on a mirror, with no reflection at its front, absorbs 9.5. With only the radiative loss of a perfect absorber with that gap, a film's efficiency would be 14.1%.", "A weaker band lies below the main absorption, and the onset at 1 per μm may be either's.", "The remaining notes are on the crystal's structure and ground state.", "The crystal's relaxation began in space group C2/m with 12 atoms in the primitive cell, and didn't keep that symmetry.", "The magnetic order is undecided, since the lowest states are too close to rank with confidence."]}, "run_times": {"this_property": ["HSE06 single point with band energies (24 atoms, 16 k-points, bands at 6 k-points, spin-polarised): 47 s on 32 vCPUs (AMD EPYC).", "r²SCAN+U+rVV10 single point with independent-particle optics (24 atoms, 72 k-points, 250 bands, k·p interpolation between the k-points, spin-polarised): 1.7 min on 16 vCPUs (AMD EPYC).", "r²SCAN+U+rVV10 single point with independent-particle optics (24 atoms, 72 k-points, 1 k-point for the optics, 66 empty bands, spin-polarised): 2.0 min on 16 vCPUs (AMD EPYC).", "Together these used 84 vCPU-minutes."]}}